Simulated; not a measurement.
{"formula": "Hf5Ti5Si6", "space_group": "Amm2", "property": "relaxed structure and formation energy", "method": {"name": "r²SCAN", "program": "dft", "known_error": "On alloys and other crystals with few anions or none in our tests, it missed measured formation enthalpies by 0.05 eV per atom and volumes by 1.5% on average. Its competing phases and elements may have used any of our builds. Put on one zero, their energies agreed within 0.13 meV per atom in nine of ten, but about one magnetic run in fifty ended in another state."}, "notes": ["A learned potential took the relaxation's first steps, and DFT finished it. No distortion of lower symmetry was looked for, except any that an order of spins or orbitals brings, so the crystal may be unstable against one.", "The values with spin–orbit coupling rest on a further run, with no atom moved. All the others leave it out.", "The hull is built from a list of measured and predicted phases of these elements, in the same method. Most of those were relaxed by a learned potential and then loosely by DFT, which in a few left the potential's cell as it was.", "In our tests the cohesive energies of 22 transition metals missed by 0.4 eV per atom on average, and a compound carries its elements' errors in proportion.", "The states at the Fermi level are averaged over about 0.1 eV.", "A label such as Hf1 counts that element's sites, in the structure's order.", "The formation energy is relative to hcp Hf, ω-Ti (lower in r²SCAN than its usual form) and diamond Si.", "Our list of phases has no other structure of this formula, so none was compared."], "structure": {"cell": {"a": 5.239, "b": 13.206, "c": 7.716}, "sites": [["Hf", "2a", 0, 0, 0], ["Hf", "4d", 0, 0.1233, 0.378], ["Hf", "4e", 0.5, 0.1245, 0.1291], ["Ti", "2b", 0.5, 0, 0.5138], ["Ti", "8f", 0.2502, 0.1672, 0.7542], ["Si", "2a", 0, 0, 0.6509], ["Si", "2b", 0.5, 0, 0.8532], ["Si", "4d", 0, 0.1992, 0.055], ["Si", "4e", 0.5, 0.1953, 0.4541]], "relaxed_in": "r²SCAN", "before_relaxation": {"source": "a guess, made by putting other elements into another crystal's structure, and relaxing or resizing it with learned potentials", "space_group": "Amm2", "cell": {"a": 5.265, "b": 13.211, "c": 7.698}, "sites": [["Hf", "2a", 0, 0, 0], ["Hf", "4d", 0, 0.1232, 0.3769], ["Hf", "4e", 0.5, 0.1247, 0.1267], ["Ti", "2b", 0.5, 0, 0.5111], ["Ti", "8f", 0.2503, 0.1671, 0.7523], ["Si", "2a", 0, 0, 0.6504], ["Si", "2b", 0.5, 0, 0.8504], ["Si", "4d", 0, 0.1997, 0.0529], ["Si", "4e", 0.5, 0.1954, 0.4524]]}}, "values": {"formation_energy_eV_per_atom": -0.852, "energy_above_hull_meV_per_atom": 3, "cohesive_energy_eV_per_atom": 6.05, "band_gap_eV": 0.0, "states_at_fermi_level_per_eV_per_atom": 0.42, "unenhanced_sommerfeld_coefficient_mJ_per_K2_per_mol_of_atoms": 0.98, "density_g_per_cm3": 8.09, "volume_Å3_per_atom": 16.68, "magnetic_order": "none", "formation_energy_with_spin_orbit_eV_per_atom": -0.853, "band_gap_with_spin_orbit_eV": 0.0, "states_at_fermi_level_with_spin_orbit_per_eV_per_atom": 0.42, "dimensions_of_bonding": 3, "is_polar": true, "nearest_neighbours_Å": {"Ti–Si": 2.62, "Ti–Ti": 2.62, "Hf–Si": 2.66}, "neighbours": {"Hf1": "5 Si (2 at 2.66, 1 at 2.69 and 2 at 2.85 Å), 4 Ti at 3.19 Å and 6 Hf (4 at 3.25 and 2 at 3.34 Å)", "Hf2": "5 Si at 2.66 to 2.85 Å, 6 Ti (2 at 3.21, 2 at 3.24 and 2 at 3.26 Å) and 4 Hf (2 at 3.25, 1 at 3.26 and 1 at 3.34 Å)", "Hf3": "5 Si at 2.68 to 2.86 Å, 5 Ti (2 at 3.20, 2 at 3.22 and 1 at 3.39 Å) and 5 Hf (4 at 3.25 and 1 at 3.29 Å)", "Ti1": "5 Si (3 at 2.62 and 2 at 2.82 Å), 4 Ti at 3.17 Å and 6 Hf (4 at 3.26 and 2 at 3.39 Å)", "Ti2": "3 Ti (2 at 2.62 and 1 at 3.17 Å), 6 Si at 2.68 to 2.72 Å and 5 Hf at 3.19 to 3.24 Å", "Si1": "3 Hf (2 at 2.66 and 1 at 2.69 Å) and 6 Ti (4 at 2.69 and 2 at 2.82 Å)", "Si2 and Si4": "5 Ti at 2.62 to 2.72 Å and 4 Hf at 2.68 to 2.85 Å", "Si3": "5 Hf at 2.66 to 2.86 Å and 4 Ti (2 at 2.68 and 2 at 2.70 Å)"}, "shortest_distances_of_other_pairs_Å": {"Si–Si": 3.05}, "lowest_mixture_of_other_formulas": [{"formula": "Hf3Ti2Si3", "space_group": "P6_3/mcm", "share_of_atoms": 0.833, "formation_energy_eV_per_atom": -0.866, "structure_is_from": "our own calculations"}, {"formula": "Ti5Si3", "space_group": "P6_3/mcm", "share_of_atoms": 0.167, "formation_energy_eV_per_atom": -0.802, "structure_is_from": "the Materials Project"}], "energy_above_that_mixture_meV_per_atom": 3}, "notes_on_the_results": {"notes": ["The relaxed crystal is itself among the listed phases, one built by analogy with a form of Ti₅Ta₅Si₆.", "No lower state came from starting with parallel or opposed spins."]}, "run_times": {"relaxation_and_ground_state": ["The learned potential PET-MAD, first guess at the structure, which DFT may not use (16 atoms): 11 s on 4 vCPUs (AMD EPYC).", "r²SCAN single point, 3 runs (16 atoms): from 36 s (120 k-points, light settings) to 75 s (45 k-points, spin-polarised) on 4 vCPUs (Intel Xeon), summing to 2.5 min.", "r²SCAN single point, 9 runs: from 11 s (16 atoms, 120 k-points, spin-polarised, light settings) to 88 s (32 atoms, 72 k-points, spin-polarised, light settings) on 16 vCPUs, summing to 4.8 min.", "r²SCAN relaxation (16 atoms, 175 k-points, 5 steps): 21 s on 16 vCPUs (Intel Xeon).", "r²SCAN single point with band energies (16 atoms, 150 k-points, bands at 166 k-points): 22 s on 16 vCPUs (AMD EPYC).", "r²SCAN single point with density of states (16 atoms, 90 k-points, 720-point k-mesh for the density of states): 40 s on 16 vCPUs (Intel Xeon).", "r²SCAN+SOC single point with density of states (16 atoms, 90 k-points, 720-point k-mesh for the density of states): 64 s on 16 vCPUs (AMD EPYC).", "Together these used 2.1 vCPU-hours."]}}